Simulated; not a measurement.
{"formula": "Au4ZnAl2", "space_group": "Pbam", "property": "plasma frequency and Fermi velocity", "method": {"name": "r²SCAN", "program": "The DFT code and BoltzTraP2 26.3.1", "known_error": "In our tests on 28 metals, its plasma frequencies missed the measured ones by 13% in the median and were mostly too high, most of all in the magnets Fe and FeSn, at 1.7 and 2.6 times the measured."}, "notes": ["BoltzTraP2 interpolated the bands from 2608 irreducible k-points. The sums over the Fermi surface are at 300 K, without spin–orbit coupling. The plasma frequency is Drude's, unscreened. All electrons are taken to have one mean free path λ, which isn't calculated. Correlations that make electrons heavier are left out."], "caution": "The crystal's structure or ground state is in some doubt; see the notes after the results.", "structure": {"cell": {"a": 5.527, "b": 10.62, "c": 4.233}, "sites": [["Au", "4g", 0.1445, 0.2318, 0], ["Au", "4h", 0.1992, 0.9012, 0.5], ["Zn", "2a", 0, 0, 0], ["Al", "4h", 0.151, 0.6321, 0.5]], "relaxed_in": "r²SCAN", "starting_structure": "a calculated one from the Alexandria database"}, "values": {"plasma_frequency_eV": 6.18, "rms_fermi_velocity_1e5_m_per_s": 10.2, "resistivity_times_mean_free_path_1e-16_ohm_m2": 13.8, "lowest_plasma_frequency_eV": 5.94, "highest_plasma_frequency_eV": 6.63, "resistivity_times_mean_free_path_along_best_axis_1e-16_ohm_m2": 12.3, "resistivity_times_mean_free_path_along_worst_axis_1e-16_ohm_m2": 15.2}, "ground_state": {"method": "r²SCAN", "program": "dft", "energy_above_hull_meV_per_atom": 49, "magnetic_order": "none"}, "notes_on_the_results": {"notes": ["The plasma frequency is 6.63 eV along c, 5.95 along b and 5.94 along a, with a root mean square of 6.18. On their own k-mesh, these sums have 0.25 states per eV and atom at the Fermi level.", "The resistivity times λ is 12.3 × 10⁻¹⁶ Ω m² along c, 14.2 along a and 15.2 along b, with a harmonic mean of 13.8.", "The remaining notes are on the crystal's structure and ground state.", "The crystal's relaxation moved far from the starting structure."]}, "run_times": {"this_property": ["r²SCAN single point with band energies, 12 runs (14 atoms, 180 k-points): from 13 s (bands at 320 k-points) to 87 s (bands at 869 k-points) on 16 vCPUs, summing to 5.9 min.", "BoltzTraP2, band interpolation and Boltzmann transport, 5 runs (14 atoms, 8 bands): from 20 s (64 irreducible k-points) to 70 s (2,608 irreducible k-points) on 4 vCPUs (AMD EPYC), summing to 2.6 min.", "Together these used 1.7 vCPU-hours."]}}